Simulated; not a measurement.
{"property": "formation energy and charge levels of a defect in a 2D semiconductor or insulator", "host": "monolayer GeSe (puckered)", "formula": "GeSe", "defect": "an adatom of Cl", "symbol": "Cl_ad", "series": ["Adatoms on monolayer GeSe, with what is put in changing", "Monolayers with Cl as an adatom, with the host changing"], "method": "Plane-wave PAW DFT in our DFT code, on a free-standing monolayer that repeats only in its plane, with no symmetry and no vibrations. r²SCAN+rVV10 made 85 rough relaxations in a cell of 48 sites at one k-point, from different sites, remade bonds, random moves and net spins, and from the lowest neutral shapes among 120 relaxations in the learned potential PET-MAD and in another. r²SCAN+rVV10 relaxed the lowest few at each charge in the main cell of 100 sites at Γ, and HSE06, which has no dispersion here, relaxed the lowest few of those, and each charge's shape at the next. r²SCAN+rVV10 also tried HSE06's lowest. rev-vdW-DF2 relaxed only r²SCAN+rVV10's lowest, or failing that HSE06's. Each of these three functionals has its own lattice, which is held. Forces were brought under 0.025 eV/Å. The charges from −2 to +2 were tried. The screened hybrid is a single point on HSE06's structure. It is r²SCAN with a share of exact exchange that follows the sheet's calculated screening, from 8% at short range to 100% at long range. Spin–orbit coupling is only in the values that name it, which are single points with any moment along the normal. Each listed charge's lowest state in the main cell was tested by our DFT code's search for lower electronic states. A charged cell is corrected to a lone defect by our own form of the dielectric-slab correction (after Komsa and others, Phys. Rev. X 4, 031044), with r²SCAN+rVV10's static polarisabilities and the far atoms' potentials.", "lab_check_and_known_error": "This kind missed its lab check for levels, sites and ionisation energies, and passed it for the type of doping. The levels were measured by tunnelling in Mo and W dichalcogenides on substrates, while these sheets are free, and are themselves uncertain by 0.1 to 0.35 eV. With spin–orbit shifts added, HSE06's one-electron levels missed 21 measured depths by 0.30 eV on average (14% of the gap, against a mark of 10%), mostly by being shallower, and ordered 87% of clearly different pairs rightly. Its charge transition levels missed 12 by 0.29 eV (15%), the screened hybrid's by 0.27 (14%), and both ordered only 55% rightly. HSE06 had the measured type of doping in 24 of 26 cases, and the site, shape or spin in 10 of 14, some of them measured on thicker crystals, and two hosts' ionisation energies missed by 3% on average. Before doubtful measurements were set aside those were 25 of 29, 10 of 15 and, for three hosts, 6%. No formation energy was checked against a measurement. In r²SCAN+rVV10, and mostly in Mo and W dichalcogenides, a cell about twice as large moved formation energies and levels by 0.02 eV on average (under 1% of the mean energy or gap), though a shallow carrier's can move by 0.2. In that functional VASP repeated 49 formation energies to 0.02 eV on average (0.7% of their mean size), and 99 levels to under 0.01 eV (0.3% of the gap). In 59 cases from across this kind, a search with three times the starts found an HSE06 state that was over 0.1 eV lower (4% of a typical gap) at 10 of 195 charges, by up to 0.85 eV, though at none in a Mo or W dichalcogenide.", "definitions": "A defect counts as named while its guests stay near their sites and no other atom leaves its own by most of a bond. Other defects of the same atoms, such as swaps, weren't searched in full. Charge transition levels are thermodynamic, between the lowest shapes and spins found at each charge, and include the weakly screened energy of charging a sheet in vacuum. Of the band gaps, only the screened hybrid's and G₀W₀'s have that energy too, so a level just beyond another method's edge (a negative depth) can be inside a free sheet's gap. The screened hybrid's depths can be a few tenths of an eV too large, as its gap is mostly wider than G₀W₀'s and lacks spin–orbit coupling. A substrate or a dielectric would narrow the gap, and make donors and acceptors shallower. A carrier spreads over the cell if its mean weight on the outer half of the atoms is over 60% of that on all. A charge that is only such a carrier isn't counted, and a method that doesn't hold a charge has no value for its levels. A defect that is positive at mid-gap acts as a donor, and one that is negative as an acceptor, while a neutral one may still be a deep trap. There two charges are given where a level lies within 0.1 eV, and a neutral defect's spread carrier counts as given up. The screening length is 2π times the in-plane polarisability. One-electron levels are Kohn–Sham eigenvalues above that method's valence band, aligned by the far atoms with no charge correction. They're among the ten bands on either side of the last filled one, less those that spread over the cell. Without spin or spin–orbit coupling each holds two electrons. HSE06's solid reservoirs have r²SCAN+rVV10's cells, which are scaled to its own minimum unless they hold layers, chains or molecules. In a limit that is rich in one of the host's elements, the monolayer sets the other's, and no further compound is considered. A method in which the monolayer is unstable against its elements has no such limits. Heights count from the bent sheet, and nearest atoms are in Å from the defect's middle, with z along the normal. Moments are Hirshfeld's. A small v is a vacancy.", "notes": ["Cl_ad(0) ended with another shape in rev-vdW-DF2 than it started with.", "At the charge +2, r²SCAN+rVV10 didn't hold a further hole at the defect.", "At the charge -2, r²SCAN+rVV10 didn't hold a further electron at the defect."], "host_values": {"lattice_constants_Å": {"HSE06": [3.798, 4.605], "r²SCAN+rVV10": [3.765, 4.633], "rev-vdW-DF2": [3.96, 4.285]}, "bonds_in_HSE06_Å": {"Ge–Se": [2.52, 2.57]}, "band_gap_eV": {"HSE06": 1.91, "screened hybrid": 2.65, "r²SCAN+rVV10": 1.61, "rev-vdW-DF2": 1.19, "r²SCAN+rVV10 with spin–orbit coupling": 1.57, "G₀W₀ from r²SCAN, on HSE06's structure": 2.65}, "valence_band_from_the_vacuum_eV": {"HSE06": -5.12, "screened hybrid": -5.51, "r²SCAN+rVV10": -4.99, "rev-vdW-DF2": -4.71, "r²SCAN+rVV10 with spin–orbit coupling": -4.97}, "static_screening_length_in_r²SCAN+rVV10_Å": 46.0, "carriers_trapped_by_the_perfect_sheet": {"about": "In the same cells and methods, the sheet with no defect was searched for a pair of holes or of electrons that traps itself, from joined atoms and broken bonds, and in HSE06 for a single carrier, from a few distortions. A positive depth means that they are lower trapped than in the band, and a negative one that the state is metastable. No barrier to trapping was calculated, and none of this was checked against a measurement.", "states": [{"carriers": "an electron", "structure_in_HSE06": "No bond is made or broken. The largest moment is 0.23 μB, on Ge.", "transition": "(0/-1)", "below_the_conduction_band_eV": {"HSE06": -0.34, "screened hybrid": 0.04}}, {"carriers": "two electrons", "structure_in_HSE06": "Of the host's atoms, these have drawn together: Ge–Ge from 3.94 to 2.61 Å, Ge–Se from 3.45 to 2.61 Å and Ge–Se from 3.45 to 2.74 Å. Of the host's atoms, these have drawn apart: Ge–Se from 2.57 to 3.12 Å, Ge–Se from 2.57 to 3.16 Å and Ge–Se from 2.57 to 3.47 Å. The sheet bends by 0.3 Å across the cell.", "transition": "(0/-2)", "below_the_conduction_band_eV": {"HSE06": -0.17, "screened hybrid": 0.22, "r²SCAN+rVV10": -0.33}}]}, "formation_energy_eV_per_formula_unit": {"HSE06": -0.36, "r²SCAN+rVV10": -0.17, "rev-vdW-DF2": -0.29}}, "formation_energy_when_neutral_eV": {"caution": "Some of these results are doubtful; see the notes after them.", "from Cl₂ gas": {"HSE06": -0.66, "r²SCAN+rVV10": -0.95, "rev-vdW-DF2": -1.12}, "notes_on_the_results": {"caution": ["In rev-vdW-DF2 a carrier spreads over the cell, unlike in HSE06."]}}, "energy_released_as_the_free_neutral_atom_joins_the_sheet_eV": {"HSE06": 1.96, "r²SCAN+rVV10": 2.26, "rev-vdW-DF2": 2.53}, "charge_with_the_Fermi_level_at_mid_gap": {"HSE06": "-1", "screened hybrid": "-1", "r²SCAN+rVV10": "-1", "rev-vdW-DF2": "-1"}, "charges_stable_within_the_gap": {"HSE06": [1, -1], "screened hybrid": [1, 0, -1]}, "charge_transition_levels": [{"transition": "(+1/0)", "caution": "Some of these results are doubtful; see the notes after them.", "from_the_vacuum_eV": {"HSE06": -4.43, "screened hybrid": -4.56, "r²SCAN+rVV10": -4.6, "rev-vdW-DF2": -5.06, "r²SCAN+rVV10 with spin–orbit coupling": -4.6}, "above_the_valence_band_eV": {"HSE06": 0.69, "screened hybrid": 0.95, "r²SCAN+rVV10": 0.39, "rev-vdW-DF2": -0.34, "r²SCAN+rVV10 with spin–orbit coupling": 0.37}, "below_the_conduction_band_eV": {"HSE06": 1.22, "screened hybrid": 1.7, "r²SCAN+rVV10": 1.22, "rev-vdW-DF2": 1.53, "r²SCAN+rVV10 with spin–orbit coupling": 1.19}, "notes_on_the_results": {"caution": ["In rev-vdW-DF2 a carrier spreads over the cell, unlike in HSE06. In HSE06 the charge 0 is never the lowest (negative U)."]}}, {"transition": "(0/-1)", "caution": "Some of these results are doubtful; see the notes after them.", "from_the_vacuum_eV": {"HSE06": -4.53, "screened hybrid": -4.52, "r²SCAN+rVV10": -4.47, "rev-vdW-DF2": -4.37, "r²SCAN+rVV10 with spin–orbit coupling": -4.47}, "above_the_valence_band_eV": {"HSE06": 0.59, "screened hybrid": 0.99, "r²SCAN+rVV10": 0.52, "rev-vdW-DF2": 0.34, "r²SCAN+rVV10 with spin–orbit coupling": 0.5}, "below_the_conduction_band_eV": {"HSE06": 1.32, "screened hybrid": 1.66, "r²SCAN+rVV10": 1.09, "rev-vdW-DF2": 0.85, "r²SCAN+rVV10 with spin–orbit coupling": 1.07}, "notes_on_the_results": {"caution": ["In rev-vdW-DF2 a carrier spreads over the cell, unlike in HSE06. In HSE06 the charge 0 is never the lowest (negative U)."]}}, {"transition": "(+1/-1)", "from_the_vacuum_eV": {"HSE06": -4.48, "screened hybrid": -4.54, "r²SCAN+rVV10": -4.53, "rev-vdW-DF2": -4.71, "r²SCAN+rVV10 with spin–orbit coupling": -4.53}, "above_the_valence_band_eV": {"HSE06": 0.64, "screened hybrid": 0.97, "r²SCAN+rVV10": 0.45, "rev-vdW-DF2": 0.0, "r²SCAN+rVV10 with spin–orbit coupling": 0.44}, "below_the_conduction_band_eV": {"HSE06": 1.27, "screened hybrid": 1.68, "r²SCAN+rVV10": 1.15, "rev-vdW-DF2": 1.19, "r²SCAN+rVV10 with spin–orbit coupling": 1.13}}], "agreement_of_the_methods": "HSE06, r²SCAN+rVV10 and rev-vdW-DF2 agree on the sign of the formation energy from the elements, and span 0.46 eV, or 41% of the largest. HSE06, screened hybrid, r²SCAN+rVV10 and rev-vdW-DF2 agree on its charge at mid-gap. From the vacuum, the 4 functionals' (+1/0) levels span 0.63 eV, or 33% of HSE06's gap. From the vacuum, the 4 functionals' (0/-1) levels span 0.16 eV, or 8% of HSE06's gap. From the vacuum, the 4 functionals' (+1/-1) levels span 0.23 eV, or 12% of HSE06's gap.", "states": [{"charge": 1, "method": "HSE06", "net_spin_μB": 0, "structure": "One Cl lies 1.67 Å beyond the sheet's outer plane of atoms, in line with a site of Se on the sheet's far side along the normal, with 1 Ge at 2.15 Å.", "Bader_charges_e": ["Cl -0.53"], "one_electron_levels_in_the_gap_eV": {"HSE06": ["1.71: empty, 48% on Ge, 47% on Se, 5% on Cl"], "r²SCAN+rVV10 with spin–orbit coupling": ["1.25 (×2): empty"]}, "charge_correction_eV": 0.57, "nearest_atoms": ["Cl 0.00 0.00 3.07", "Ge 0.00 -1.06 1.21", "Se 1.96 -2.39 1.27", "Se -1.97 -2.39 1.27", "Se 1.93 2.49 1.33", "Se -1.94 2.49 1.33"]}, {"charge": 0, "method": "HSE06", "net_spin_μB": 1, "structure": "One Cl lies 2.26 Å beyond the sheet's outer plane of atoms, in line with a site of Ge along the normal, with 1 Ge at 2.25 Å.", "largest_moments_μB": ["Se 0.28", "Ge 0.24", "Cl 0.15", "Se 0.07", "Se 0.07"], "Bader_charges_e": ["Cl -0.58"], "one_electron_levels_in_the_gap_eV": {"HSE06": ["0.12: up, filled, 59% on Se, 35% on Ge, 6% on Cl", "0.99: down, empty, 53% on Se, 35% on Ge, 13% on Cl"], "r²SCAN+rVV10 with spin–orbit coupling": ["0.12: filled", "0.58: empty"]}, "nearest_atoms": ["Cl 0.00 0.00 3.53", "Ge 0.00 -0.41 1.31", "Se 1.92 -2.00 1.25", "Se -1.92 -2.00 1.25", "Se 1.88 2.57 1.05", "Se -1.89 2.57 1.05"], "next_states_found": [{"higher_by_eV": {"HSE06": 0.1}, "net_spin_μB": 1, "structure": "One Cl lies 2.66 Å beyond the sheet's outer plane of atoms, in line with a site of Ge along the normal, with 1 Ge at 2.26 Å. Of the host's atoms, these have drawn apart: Ge–Se from 2.52 to 3.31 Å. The sheet bends by 0.2 Å across the cell."}]}, {"charge": -1, "method": "HSE06", "net_spin_μB": 0, "structure": "One Cl lies 2.72 Å beyond the sheet's outer plane of atoms, leaning from its nearest atom, with 1 Ge at 2.29 Å. Of the host's atoms, these have drawn apart: Ge–Se from 2.52 to 3.29 Å.", "Bader_charges_e": ["Cl -0.66"], "one_electron_levels_in_the_gap_eV": {"HSE06": [], "r²SCAN+rVV10 with spin–orbit coupling": []}, "charge_correction_eV": 0.69, "nearest_atoms": ["Cl 0.00 0.00 4.11", "Ge 0.00 0.47 1.86", "Se 1.95 -1.22 1.37", "Se -1.95 -1.22 1.37", "Ge -3.79 0.56 1.35", "Ge 3.79 0.56 1.35", "Ge 0.00 -3.94 1.36"]}], "lowest_neutral_shapes_of_the_search": [{"method": "r²SCAN+rVV10, roughly, in the small cell", "above_the_lowest_eV": 0.0, "net_spin_μB": 1, "structure": "One Cl lies 2.23 Å beyond the sheet's outer plane of atoms, in line with a site of Ge along the normal, with 1 Ge at 2.24 Å."}, {"method": "r²SCAN+rVV10, roughly, in the small cell", "above_the_lowest_eV": 0.81, "net_spin_μB": 1, "structure": "One Ge lies 0.57 Å outwards and 0.84 Å sideways from a site of Ge, with 1 Cl at 2.25 Å and 2 Se at 2.62 Å. From it, that site's other neighbours are 1 Se at 4.09 Å. One Cl lies 1.94 Å outwards and 0.97 Å sideways from a site of Ge, with 1 Ge at 2.25 Å. Of the host's atoms, these have drawn together: Ge–Se from 3.46 to 2.67 Å. The sheet bends by 0.3 Å across the cell."}, {"method": "r²SCAN+rVV10, roughly, in the small cell", "above_the_lowest_eV": 0.92, "net_spin_μB": 1, "structure": "One Cl lies 2.36 Å beyond the sheet's outer plane of atoms, in line with a site of Se along the normal, with 1 Se at 2.58 Å."}], "run_times": ["r²SCAN+rVV10 single point in our DFT code (48 atoms): 20 s on 4 vCPUs (AMD EPYC).", "r²SCAN+rVV10 rough relaxations of the search, up to eight in turn, in our DFT code, 17 runs (49 atoms): 89 to 14,341 s each on 4 vCPUs (AMD EPYC, Intel Xeon).", "relaxations with a learned potential, and not DFT (49 atoms): 13 s on one shared H100.", "relaxations with the learned potential PET-MAD, and not DFT (49 atoms): 140 s on 16 vCPUs (AMD EPYC).", "r²SCAN+rVV10 single point in our DFT code, 5 runs (100 to 101 atoms): 39 to 226 s each on 16 vCPUs (AMD EPYC, Intel Xeon).", "r²SCAN+rVV10 relaxation in our DFT code, 7 runs (101 atoms): 233 to 918 s each on 16 vCPUs (AMD EPYC, Intel Xeon).", "HSE06 single point in our DFT code (100 atoms): 10 s on one H200.", "HSE06 relaxation in our DFT code, 7 runs (101 atoms): 14 to 38 s each on one H100.", "HSE06 search for a lower electronic state in our DFT code, 4 runs (101 atoms): 34 to 47 s each on one H100.", "r²SCAN+rVV10 search for a lower electronic state in our DFT code, 3 runs (101 atoms): 150 to 231 s each on 16 vCPUs (AMD EPYC, Intel Xeon 6975P-C).", "screened hybrid single point in our DFT code (100 atoms): 30 s on one H200.", "screened hybrid single point with a search for a lower electronic state in our DFT code, 3 runs (101 atoms): 43 to 102 s each on one H100.", "rev-vdW-DF2 single point in our DFT code (100 atoms): 35 s on 16 vCPUs (AMD EPYC).", "rev-vdW-DF2 relaxation with a search for a lower electronic state in our DFT code, 3 runs (101 atoms): 69 to 228 s each on 16 vCPUs (AMD EPYC, Intel Xeon).", "r²SCAN+rVV10 spin–orbit single point in our DFT code (100 atoms): 13 s on one H200.", "r²SCAN+rVV10 spin–orbit single point with a search for a lower electronic state in our DFT code, 3 runs (101 atoms): 15 to 34 s each on one H100."]}